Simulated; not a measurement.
{"what": "the Si 2p and O 1s XPS lines at a defect", "defect": "a dangling bond on Si, backed by two Si and one Ge", "place": "0.7 Å into the Si₀.₇₅Ge₀.₂₅ from interface 1, strained Si₀.₇₅Ge₀.₂₅(110) under nitrided SiO₂", "stack": "nitrided SiO₂ on strained Si₀.₇₅Ge₀.₂₅(110)", "series": ["XPS lines: the dangling bonds of one stack, in a stack of nitrided SiO₂ on strained Si₀.₇₅Ge₀.₂₅(110)", "XPS lines: the dangling bond left at site 121 in a stack of nitrided SiO₂ on Si(110), and in stacks of the same bonding, by the channel's share of Ge"], "model": "The clean cell has 235 atoms and is 10.9 × 11.5 Å in the plane. It repeats 19 Å of Si₀.₇₅Ge₀.₂₅ and 13 Å of amorphous SiO₂, with no vacuum. In the plane the Si₀.₇₅Ge₀.₂₅ has r²SCAN's lattice constant of Si (a = 5.444 Å). The alloy has its share of Ge in each plane, at random, but its atoms that bond to the film's anions are all Si, and so are those that bear H. Its band edges are those of a 16-atom cell, which in r²SCAN lay within 0.06 eV (about 10% of the gap) of the mean of six random 64-atom ones. The film is one small, fully bonded network of about 2.3 g/cm³, which stands in for the glass. It has five N atoms near interface 1 and three near interface 2, but its band edges and permittivity are taken as the pure oxide's. The channel's atoms with one, two and three bonds to O or N number 11, 0 and 0 at interface 1, and 10, 0 and 1 at interface 2. The cell has the bonds of a model of nitrided SiO₂ on Si(110). That is one of 48 networks that were annealed by switching bonds under a model of springs, with four H atoms on chosen sorts of site. The learned potential PET-MAD relaxed the lowest, and r²SCAN chose among eight for a low energy, a clean gap, a small field in the channel and a usual density. The cell was aged until 47 anneals and pushes with PET-MAD proposed nothing that r²SCAN put 0.01 eV lower. r²SCAN then relaxed its atoms and its period. A real interface has many local structures, and this is only one.", "method": "XPS binding energies by ΔSCF in VASP 6.6.1, with plane waves to 420 eV and PAW potentials, in the screened hybrid HSE06, the meta-GGA r²SCAN and the GGA PBEsol, each self-consistent. A binding energy is the total energy with one core electron taken from one atom, less the ground state's, with the atoms held. The valence electrons relax about the hole. The hole is spherical and has no spin, and the other core electrons are frozen, so there are no multiplets, spin–orbit splittings, satellites or widths. The structures were relaxed beforehand in our DFT code's HSE06. The runs have the one k-point (¼, ¼, ¼). The electron leaves the cell, and the hole's periodic images are removed by this study's own solution of Komsa and Pasquarello's model, with the layers' calculated optical permittivities. That leaves a lone hole at its nearest interface, with the thick layer on each side going on for ever, and with any layer of under 8.5 Å between them as it is. No layer has free carriers. The defect has the lowest form that a search found near its site, from starts that were built by rule or proposed by learned potentials. It's named as it was built, and its bonds show what it became. Only a few of the added and near atoms have a hole. Most near ones were picked for a bond to an added atom or for the largest change of their potential in our DFT code, so they aren't typical. Each charge has the spin that a search for lower electronic states found in our DFT code, and keeps it with the hole. Of the charges that stayed at the defect, those given are up to three that HSE06 has lowest as the Fermi level crosses the gap of Si₀.₇₅Ge₀.₂₅, with the one at its top, and the neutral one of a bare O vacancy. None under −4 was tried, and those over +4 only for some impurities and added protons. The defect's own images are removed by that model too, with static permittivities, and its cell is lined up with the clean stack at the far atoms. The PAW files are Ge_d_GW, H, N, O and Si_GW. VASP's warning from BRMIX comes once, as a charged cell's run starts from neutral atoms' densities, and is harmless there. Where mixing didn't settle, a run went on by direct minimisation, and any error from FEXCP is that first try's.", "known_errors": "Against measurements, this study's HSE06 values (r²SCAN's at metals) were off on average by 0.32 eV (28.4%) in 55 shifts of atoms at interfaces or defects (with the right sign in 50 of the 51 of 0.3 eV or more), 0.33 eV (12.1%) in 16 shifts between layers (with the right sign in 16 of the 16 of 0.3 eV or more) and 0.42 eV (42% of a typical shift of 1 eV) in 38 lines counted from another element's or from a metal's Fermi level. Our marks are 25% with nine right signs in ten for each of the first two groups, and 0.5 eV for the third. By those, the first misses. Without GeO₂'s values, whose miss led us to change Ge's PAW file, the first group was 0.29 eV (26.6%) off, and the first misses. 49 more measured values have no calculated one. A measured peak's assignment to a bonding is itself often inferred, and some were measured on another shell, as Ga's and Ge's 3d. Of the shifts in the first two groups, Si's 36 were 0.20 eV (10.8%) off; O's 12 were 0.50 eV (32.1%) off. As a test of the frozen core, HSE06's shifts between gas molecules were set against all-electron ΔSCF in PySCF: Si 2p was, on average over 5 shifts, 0.26 eV (12%) too large; O 1s was, on average over 15 shifts, 0.02 eV (1%) off. In r²SCAN, a cell of twice the area moved six shifts in three clean stacks by up to 0.04 eV (4% of a shift of 1 eV), and a 4 × 4 mesh of k-points by up to 0.01. A shift between two layers includes this model's interface dipole. Its error can only be judged from the band offsets, which have the functional's own error too. Over this study's defects the size checks average 0.02, 0.03 and 0.07 eV at charges 0, ±1 and ±2 (about 9, 3 and 6% of the initial-state changes), though far-reaching forms have none. At ±3 and ±4, where few have one, the correction for the defect's images averages 0.4 eV (25%). No higher charge has one, so those are the least sure. ", "notes": ["An unpaired electron splits the lines of the atoms that it lies on, and the values are of the mean.", "No value is given where it wasn't run, as r²SCAN's hole had drawn electrons into an empty level. That is so in HSE06 for Si112 in charge 0.", "No value is given where the hole pulls an empty level under the filled ones, and draws electrons into it, which sudden photoemission need not do. That is so in r²SCAN and PBEsol for Si112 in charge 0."], "conventions": "A shift is positive where the binding energy is higher, and counts from a layer's mean line in the clean stack: Si 2p from that of the Si₀.₇₅Ge₀.₂₅ and O 1s from that of the amorphous SiO₂. A mean line is that of the layer's regular inner atoms, with their mean initial state and the mean screening of up to three of them. A shift's initial-state part is that of the core's Kohn–Sham level in the ground state, and its final-state part is the rest, which comes from how the hole is screened. Each binding energy is calculated as a difference from the same line in a gas, and put on an absolute scale by the measured Si 2p at 107.3 eV in SiH₄ (as given in Ozaki, arXiv:1607.05544, 2016) and O 1s at 539.9 eV in H₂O (as given in Huang, J. Chem. Theory Comput., 20, 7990, 2024). A shift uses no measured value. The valence edge of Si₀.₇₅Ge₀.₂₅ is its bulk's, at the layer's middle in the clean stack, in each functional's own bands, and a crystal's includes spin–orbit coupling. Its distance from this cell's last filled level is our DFT code's, with r²SCAN's for PBEsol. A measurement from the Fermi level is higher by that level's height over the edge. An IAO charge is an atom's charge in our DFT code's intrinsic atomic orbitals, in HSE06, without the hole. Atoms keep their numbers in the clean stack. A depth counts from the plane that divides two layers, which an interface's own atoms can lie on either side of. Both interfaces are strained Si₀.₇₅Ge₀.₂₅(110) under nitrided SiO₂. Added atoms follow the last. A change is an atom's binding energy with the defect, less its own in the clean stack. Places in Å count from the defect's centre, with z across the layers. A size check is what a cell of twice the area, relaxed again, would add to a line's initial-state part, going by the potential at that atom in our DFT code's HSE06. The values don't include it.", "mean_lines_of_the_clean_stack": [{"line": "Si 2p", "layer": "Si₀.₇₅Ge₀.₂₅", "inner_atoms": 54, "of_which_a_hole_counts_in_the_mean": 1, "shift_eV": "the zero", "Si 2p binding energy from the valence edge of Si₀.₇₅Ge₀.₂₅, eV": {"HSE06": 99.38, "r²SCAN": 99.5, "PBEsol": 99.8}, "standard_deviation_of_their_initial_state_shifts_in_PBEsol_eV": 0.05, "slope_of_the_layer's_initial_state_shifts_along_z_in_PBEsol_eV_per_nm": 0.0, "part of the line that is screening by the other layers, in the continuum model, eV": 0.02}, {"line": "Si 2p", "layer": "amorphous SiO₂", "inner_atoms": 16, "of_which_a_hole_counts_in_the_mean": 3, "shift_eV": {"HSE06": 3.92, "r²SCAN": 4.04, "PBEsol": 3.66}, "Si 2p binding energy from the valence edge of Si₀.₇₅Ge₀.₂₅, eV": {"HSE06": 103.3, "r²SCAN": 103.54, "PBEsol": 103.46}, "standard_deviation_of_their_initial_state_shifts_in_PBEsol_eV": 0.16, "slope_of_the_layer's_initial_state_shifts_along_z_in_PBEsol_eV_per_nm": 0.06, "part of the line that is screening by the other layers, in the continuum model, eV": -0.22}, {"line": "O 1s", "layer": "amorphous SiO₂", "inner_atoms": 34, "of_which_a_hole_counts_in_the_mean": 3, "shift_eV": "the zero", "O 1s binding energy from the valence edge of Si₀.₇₅Ge₀.₂₅, eV": {"HSE06": 532.25, "r²SCAN": 532.56, "PBEsol": 532.72}, "standard_deviation_of_their_initial_state_shifts_in_PBEsol_eV": 0.14, "slope_of_the_layer's_initial_state_shifts_along_z_in_PBEsol_eV_per_nm": 0.06, "part of the line that is screening by the other layers, in the continuum model, eV": -0.21}], "the_same_atoms_in_the_clean_stack": [{"atom": "Si112", "place": "0.7 Å into the Si₀.₇₅Ge₀.₂₅ from interface 1", "bonds_angstrom": {"H121": 1.488, "Si109": 2.334, "Si119": 2.359, "Ge101": 2.379}, "iao_charge": 0.04, "Si 2p shift, eV": {"HSE06": -0.03, "r²SCAN": 0.0, "PBEsol": -0.06}, "parts_of_PBEsol's_shift_eV": {"initial_state": -0.38, "final_state": 0.32}}, {"atom": "O196", "place": "0.7 Å into the amorphous SiO₂ from interface 1", "bonds_angstrom": {"Si154": 1.61, "Si109": 1.644}, "bond_angles_degrees": [159], "iao_charge": -0.9, "O 1s shift, eV": {"HSE06": -0.9, "r²SCAN": -0.91, "PBEsol": -0.92}, "parts_of_PBEsol's_shift_eV": {"initial_state": 0.07, "final_state": -0.99}}], "with_the_defect": [{"charge": "0", "net_spin_moment_mu_B": 1, "hirshfeld_spins_in_dft's_HSE06": {"Si112": 0.57}, "Fermi levels at which our DFT code's HSE06 has it lowest of the charges that stayed at the defect, in eV over the valence edge of Si₀.₇₅Ge₀.₂₅ where that layer comes nearest, in a gap of 0.9 eV": [0.0, 0.68], "place": "0.7 Å into the Si₀.₇₅Ge₀.₂₅ from interface 1", "atoms_with_a_hole": [{"atom": "Si112", "which": "0.0 Å from the defect's centre", "place": "0.7 Å into the Si₀.₇₅Ge₀.₂₅ from interface 1", "bonds_angstrom": {"Si109": 2.323, "Si119": 2.344, "Ge101": 2.363}, "bond_angles_degrees": [110, 111, 112], "iao_charge": -0.07, "size_check_eV": 0.0}, {"atom": "O196", "which": "3.1 Å from the defect's centre", "place": "0.7 Å into the amorphous SiO₂ from interface 1", "bonds_angstrom": {"Si154": 1.61, "Si109": 1.641}, "bond_angles_degrees": [159], "iao_charge": -0.9, "O 1s shift, eV": {"HSE06": -0.91, "r²SCAN": -0.94, "PBEsol": -0.96}, "parts_of_PBEsol's_shift_eV": {"initial_state": 0.06, "final_state": -1.02}, "change_eV": {"HSE06": -0.01, "r²SCAN": -0.02, "PBEsol": -0.04}, "parts_of_PBEsol's_change_eV": {"initial_state": -0.02, "final_state": -0.02}, "size_check_eV": 0.0}], "near_atoms_angstrom": {"Si112": [0.0, 0.0, 0.0], "Si109": [1.26, -1.94, 0.15], "Si119": [1.36, 1.91, -0.11], "Ge101": [-1.45, -0.1, -1.86], "O196": [2.24, -1.64, 1.43], "O222": [2.46, 2.1, 1.12], "Si100": [2.62, -2.01, -1.83], "Si97": [2.63, 1.85, -2.05], "Si117": [0.07, 3.83, -0.08], "O231": [-3.04, 2.12, 1.11], "Si102": [-2.79, -2.08, -1.72], "Ge89": [-0.09, -0.08, -3.9], "Si98": [-2.84, 1.81, -2.0], "O216": [2.42, 0.47, 3.09], "Si118": [0.1, -4.04, 0.2], "Si154": [3.18, -0.82, 2.45], "Si153": [2.57, 2.04, 2.74]}, "PBEsol's initial-state changes of the near atoms' lines, with no hole, eV": {"Si112 2p": 0.13, "Si109 2p": 0.02, "Si119 2p": 0.01, "Ge101 2p": -0.01, "O196 1s": -0.02, "O222 1s": 0.0, "Si100 2p": 0.02, "Si97 2p": 0.01, "Si117 2p": 0.0, "O231 1s": -0.01, "Si102 2p": -0.01, "Ge89 2p": 0.0, "Si98 2p": 0.0, "O216 1s": -0.02, "Si118 2p": 0.0, "Si154 2p": -0.01, "Si153 2p": -0.01}}, {"charge": "−1", "net_spin_moment_mu_B": 0, "Fermi levels at which our DFT code's HSE06 has it lowest of the charges that stayed at the defect, in eV over the valence edge of Si₀.₇₅Ge₀.₂₅ where that layer comes nearest, in a gap of 0.9 eV": [0.68, 0.9], "place": "0.3 Å into the Si₀.₇₅Ge₀.₂₅ from interface 1", "atoms_with_a_hole": [{"atom": "Si112", "which": "0.0 Å from the defect's centre", "place": "0.3 Å into the Si₀.₇₅Ge₀.₂₅ from interface 1", "bonds_angstrom": {"Si109": 2.343, "Si119": 2.375, "Ge101": 2.398}, "bond_angles_degrees": [99, 99, 100], "iao_charge": -0.29, "Si 2p shift, eV": {"HSE06": -1.5, "r²SCAN": -1.45, "PBEsol": -1.28}, "parts_of_PBEsol's_shift_eV": {"initial_state": -1.35, "final_state": 0.07}, "change_eV": {"HSE06": -1.47, "r²SCAN": -1.44, "PBEsol": -1.22}, "parts_of_PBEsol's_change_eV": {"initial_state": -0.97, "final_state": -0.25}, "size_check_eV": 0.0}, {"atom": "O196", "which": "3.1 Å from the defect's centre", "place": "0.7 Å into the amorphous SiO₂ from interface 1", "bonds_angstrom": {"Si154": 1.602, "Si109": 1.658}, "bond_angles_degrees": [157], "iao_charge": -0.91, "O 1s shift, eV": {"HSE06": -1.49, "r²SCAN": -1.47, "PBEsol": -1.4}, "parts_of_PBEsol's_shift_eV": {"initial_state": -0.41, "final_state": -0.99}, "change_eV": {"HSE06": -0.59, "r²SCAN": -0.56, "PBEsol": -0.48}, "parts_of_PBEsol's_change_eV": {"initial_state": -0.48, "final_state": 0.0}, "size_check_eV": 0.0}], "near_atoms_angstrom": {"Si112": [0.0, 0.0, 0.0], "Si109": [1.42, -1.85, -0.25], "Si119": [1.52, 1.77, -0.47], "Ge101": [-1.12, -0.1, -2.12], "O196": [2.48, -1.64, 1.02], "O222": [2.66, 2.07, 0.72], "O231": [-2.83, 2.14, 0.73], "Si117": [0.32, 3.77, -0.48], "O216": [2.66, 0.46, 2.72], "Si102": [-2.53, -2.06, -2.1], "Si98": [-2.57, 1.76, -2.37], "O193": [-0.9, -0.97, 3.76], "O211": [-1.82, 1.7, 3.14], "Si118": [0.36, -4.01, -0.19], "Si154": [3.4, -0.83, 2.05], "O168": [-3.53, -1.51, 1.31], "Si100": [2.83, -2.02, -2.19]}, "PBEsol's initial-state changes of the near atoms' lines, with no hole, eV": {"Si112 2p": -0.97, "Si109 2p": -0.53, "Si119 2p": -0.51, "Ge101 2p": -0.5, "O196 1s": -0.48, "O222 1s": -0.44, "O231 1s": -0.3, "Si117 2p": -0.37, "O216 1s": -0.39, "Si102 2p": -0.33, "Si98 2p": -0.34, "O193 1s": -0.29, "O211 1s": -0.31, "Si118 2p": -0.37, "Si154 2p": -0.36, "O168 1s": -0.32, "Si100 2p": -0.37}}], "agreement_of_the_functionals_on_the_changes": {"margin": 0.1, "all methods": {"on_each_atom's_sign": {"agree": 2, "disagree": 0, "too_close_to_tell": 1}, "on_each_pair's_order": {"agree": 3, "disagree": 0}}, "r²SCAN against HSE06": {"on_each_atom's_sign": {"agree": 2, "disagree": 0, "too_close_to_tell": 1}, "on_each_pair's_order": {"agree": 3, "disagree": 0}, "mean_difference": 0.0167, "mean_absolute_difference_as_percent_of_the_mean_size": 3.4, "mean_absolute_difference_in_changes_between_atoms_as_percent_of_their_mean_size": 2.7}, "PBEsol against HSE06": {"on_each_atom's_sign": {"agree": 2, "disagree": 0, "too_close_to_tell": 1}, "on_each_pair's_order": {"agree": 3, "disagree": 0}, "mean_difference": 0.11, "mean_absolute_difference_as_percent_of_the_mean_size": 18.8, "mean_absolute_difference_in_changes_between_atoms_as_percent_of_their_mean_size": 19.2}}, "median minutes for one hole on 32 CPUs, with each functional starting from the last one's orbitals": {"PBEsol": 4.2, "r²SCAN": 4.6, "HSE06": 26.7}, "run_times": ["single points of the ground state in VASP, in PBEsol, then r²SCAN, then HSE06, 3 runs (234 to 235 atoms): 2,572 to 5,870 s each on 32 vCPUs (AMD EPYC, Intel Xeon).", "single points with a core hole in VASP, in PBEsol, then r²SCAN, then HSE06, 12 runs (234 to 235 atoms): 1,578 to 3,671 s each on 32 vCPUs (AMD EPYC, Intel Xeon).", "single points with a core hole in VASP, in PBEsol, then r²SCAN (234 atoms): 1,060 s on 32 vCPUs (AMD EPYC)."]}